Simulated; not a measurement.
{"formula": "K2Mn2(SO4)3", "space_group": "P2_13", "property": "relaxed structure and formation energy", "method": {"name": "r²SCAN+U (U = 1.7 eV on Mn)", "program": "dft", "known_error": "On oxides and halides with a U in our tests, it missed measured formation enthalpies by 0.03 eV per atom and volumes by 1% on average. Its competing phases and elements may have used any of our builds. Put on one zero, their energies agreed within 0.13 meV per atom in nine of ten, but about one magnetic run in fifty ended in another state."}, "notes": ["A learned potential took the relaxation's first steps, and DFT finished it. No distortion of lower symmetry was looked for, except any that an order of spins or orbitals brings, so the crystal may be unstable against one.", "The hull is built from a list of measured and predicted phases of these elements, in the same method. Most of those were relaxed by a learned potential and then loosely by DFT, which in a few left the potential's cell as it was.", "The energies of the metals with a U, and of O₂, F₂ and Cl₂, each have a shift that is fitted to measured formation enthalpies.", "A label such as K1 counts that element's sites, in the structure's order.", "The formation energy is relative to bcc K, Mn's fitted energy, orthorhombic S₈ and O₂'s fitted energy.", "In our tests on oxides of divalent Mn or Ni, the gap in r²SCAN with a U was mostly too narrow, by up to 1.8 eV.", "r²SCAN+U can choose the wrong magnetic order, or give one to a crystal that really has none."], "caution": "Some of these results are doubtful; see the notes after them.", "values": {"formation_energy_eV_per_atom": -1.966, "energy_above_hull_meV_per_atom": 0, "band_gap_eV": 4.95, "gap_is_direct": true, "least_direct_gap_eV": 4.95, "density_g_per_cm3": 3.03, "volume_Å3_per_atom": 13.74, "magnetic_order": "antiferromagnetic", "kind_of_order_is_decided_in_this_method": false, "net_moment_μB_per_formula_unit": 0.0, "dimensions_of_bonding": 3, "is_polar": false, "nearest_neighbours_Å": {"S–O": 1.47, "Mn–O": 2.14, "K–O": 2.87}, "neighbours": {"K1": "9 O (3 at 2.87, 3 at 2.98 and 3 at 3.17 Å) [3 more O at 3.61 Å]", "K2": "15 O at 2.91 to 3.35 Å", "Mn1": "6 O (3 at 2.14 and 3 at 2.16 Å) [MnO₆ octahedron, angles 81 to 96°]", "Mn2": "6 O (3 at 2.17 and 3 at 2.18 Å) [MnO₆ octahedron, angles 86 to 97°]", "S": "4 O (1 at 1.47 and 3 at 1.48 Å)", "O1": "1 S at 1.48 Å, 1 Mn at 2.18 Å (S–O–Mn 127°) and 2 K at 2.87 and 3.35 Å", "O2": "1 S at 1.48 Å, 1 Mn at 2.16 Å (S–O–Mn 151°) and 3 K (1 at 3.17, 1 at 3.20 and 1 at 3.24 Å)", "O3": "1 S at 1.48 Å, 1 Mn at 2.17 Å (S–O–Mn 165°) and 2 K at 2.98 and 3.17 Å", "O4": "1 S at 1.47 Å, 1 Mn at 2.14 Å (S–O–Mn 144°) and 1 K at 2.91 Å"}, "shortest_distances_of_other_pairs_Å": {"K–S": 3.43, "K–Mn": 3.87}, "lowest_mixture_of_other_formulas": [{"formula": "MnSO4", "space_group": "Cmcm", "share_of_atoms": 0.632, "formation_energy_eV_per_atom": -1.848, "structure_is_from": "the Materials Project"}, {"formula": "K2SO4", "space_group": "Pnma", "share_of_atoms": 0.368, "formation_energy_eV_per_atom": -2.132, "structure_is_from": "the Materials Project"}], "energy_above_that_mixture_meV_per_atom": -14}, "measured": ["Measured at an unlisted temperature: a = 10.107 Å (Physics and Chemistry of Minerals 16, 246, 1988; COD 9005867). The relaxed volume is 1.1% larger. In the measured cell, the relaxed fractional coordinates put every atom within 0.17 Å of its measured place.", "The measured refractive index is 1.576, on a sample made by melting (Swanson et al., NBS Monograph 25, Section 6, 1968).", "Measured: density 3.02 g/cm³ (manganolangbeinite).", "Measured: density 3.017 g/cm³ (langbeinite type, 289 K, flotation).", "Measured: density 3.02 g/cm³ (manganolangbeinite, specific gravity).", "Measured: volume 13.59 Å³/atom (diffraction)."], "structure": {"cell": {"a": 10.145}, "sites": [["K", "4a", 0.0519, 0.0519, 0.0519], ["K", "4a", 0.8155, 0.8155, 0.8155], ["Mn", "4a", 0.333, 0.333, 0.333], ["Mn", "4a", 0.5912, 0.5912, 0.5912], ["S", "12b", 0.0152, 0.2225, 0.3761], ["O", "12b", -0.0008, 0.0854, 0.3276], ["O", "12b", 0.0031, 0.0639, 0.7434], ["O", "12b", 0.0348, 0.8147, 0.2247], ["O", "12b", 0.0926, 0.8455, 0.7486]], "relaxed_in": "r²SCAN+U (U = 1.7 eV on Mn)", "before_relaxation": {"source": "a measured one from the Crystallography Open Database", "space_group": "P2_13", "cell": {"a": 10.107}, "sites": [["K", "4a", 0.0515, 0.0515, 0.0515], ["K", "4a", 0.8065, 0.8065, 0.8065], ["Mn", "4a", 0.3299, 0.3299, 0.3299], ["Mn", "4a", 0.5983, 0.5983, 0.5983], ["S", "12b", 0.0136, 0.2198, 0.3799], ["O", "12b", 0.0061, 0.0838, 0.335], ["O", "12b", 0.0091, 0.072, 0.7308], ["O", "12b", 0.0425, 0.801, 0.2306], ["O", "12b", 0.0853, 0.8527, 0.7609]]}}, "notes_on_the_results": {"notes": ["Through its 6 O, each Mn shares corners with 6 S. Through its 4 O, S shares corners with 4 Mn. That count leaves out K.", "Another structure of this formula, a measured one (COD 1531004) in space group P2_12_12_1, lies 4 meV per atom below the crystal, which counts as a tie, and its volume is about 2% smaller.", "The relaxed crystal is itself among the listed phases, one from the Materials Project, and the Materials Project or the COD lists a sample in its space group.", "The magnetic order is undecided, since the lowest states are too close to rank with confidence.", "Occupations of the d shells' natural orbitals, out of 1 for each spin, with U = 1.7 eV on Mn: Mn1, majority 1.00 × 3, 0.99 × 2 and minority 0.07 × 2, 0.03, 0.02 × 2; Mn2, majority 1.00 × 3, 0.99 × 2 and minority 0.07 × 2, 0.02 × 3.", "The band gap is direct, at Γ."]}, "run_times": {"relaxation_and_ground_state": ["The learned potential PET-OMat, first guess at the structure, which DFT may not use (76 atoms): 13 s on 4 vCPUs (AMD EPYC).", "r²SCAN+U single point, 28 runs (spin-polarised): from 18 s (76 atoms, 3×3×3 k-mesh, light settings) to 4.1 min (152 atoms, 8 k-points, light settings) on 16 vCPUs, summing to 36 min.", "r²SCAN+U relaxation (76 atoms, 3×3×3 k-mesh, spin-polarised, 7 steps): 1.7 min on 16 vCPUs (Intel Xeon).", "r²SCAN+U single point with band energies, 2 runs (76 atoms, 54 k-points, spin-polarised): 2.4 min (bands at 5 k-points) and 10 min (bands at 56 k-points) on 16 vCPUs.", "Together these used 14 vCPU-hours."]}}